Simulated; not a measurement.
{"formula": "ZnSeO4·H2O", "space_group": "C2/c", "property": "refractive index and optical absorption", "method": {"name": "r²SCAN by independent particles, moved to HSE06's gap, without excitons, local fields, phonons or spin–orbit coupling", "program": "dft", "known_error": "In our tests on 54 crystals with direct gaps over 1.2 eV, it missed the refractive index measured below the gap by 3% on average, while Abbe numbers were about a quarter too high, and absorption near the edge was often only half the measured."}, "notes": ["The remaining notes are on the crystal's structure and ground state.", "The gap in r²SCAN is typically 20 to 30% too narrow, by our tests."], "structure": {"cell": {"a": 6.997, "b": 8.063, "c": 7.62, "beta": 116.27}, "sites": [["Zn", "4c", 0.25, 0.25, 0], ["H", "8f", 0.081, 0.0485, 0.7025], ["Se", "4e", 0, 0.4149, 0.25], ["O", "4e", 0, 0.8788, 0.25], ["O", "8f", 0.0124, 0.3002, 0.078], ["O", "8f", 0.2158, 0.467, 0.8456]], "relaxed_in": "r²SCAN", "starting_structure": "a calculated one from the Materials Project"}, "values": {"refractive_index_at_long_wavelengths": 1.71, "electronic_permittivity": 2.93, "refractive_index_at_589_nm": 1.73, "refractive_index_at_589_nm_by_polarisation": {"at 50° from c": 1.7, "along b": 1.72, "at 24° from a": 1.77}, "birefringence_at_long_wavelengths": 0.066, "birefringence_at_589_nm": 0.068, "abbe_number": 52, "onset_of_direct_absorption_at_1_per_μm_eV": 5.96, "onset_above_band_gap_eV": 0.85, "onset_of_direct_absorption_at_10_per_μm_eV": 6.54, "direct_absorption_at_589_nm_per_μm": 0, "efficiency_of_an_ideal_solar_cell_0.5_μm_thick_by_direct_absorption_percent": 0.0}, "ground_state": {"method": "r²SCAN", "program": "dft", "energy_above_hull_meV_per_atom": 0, "magnetic_order": "none"}, "notes_on_the_results": {"notes": ["Every transition is moved up by 1.43 eV, which makes the least direct gap 5.10 eV, as in HSE06. That is also its band gap.", "The transition across r²SCAN's least direct gap, at Γ, is forbidden or nearly so: its Kane energy 2|p|²/m is under 0.01 eV. The first transition at that point whose mean Kane energy is 1 eV or more lies 1.13 eV higher.", "Direct absorption that is under 1 per μm, but can still matter in a thick piece, begins at the least direct gap of 5.10 eV.", "Some polarisation reaches 1 per μm at 5.84 eV, and at 6.08 eV all of them do, a spread of 0.24 eV. The first polarisation lies along b and the last at 5° from a, 90° apart.", "Up to 12 eV, the mean ε₂, smoothed, has peaks of 2.2 at 7.7 eV and 3.3 at 10.9 eV.", "The onsets share the error of HSE06's gap. In our tests on crystals other than halides to which it gave 4 to 6 eV, HSE06 missed 14 measured band gaps by 0.4 eV on average, nearly always too narrow, and 28 edges of absorption by as much, either way."]}, "run_times": {"this_property": ["HSE06 single point with band energies (18 atoms, 30 k-points, bands at 4 k-points): 15 s on 16 vCPUs (AMD EPYC).", "r²SCAN single point with independent-particle optics, 2 runs (18 atoms, 96 k-points): 22 s (1 k-point for the optics, 29 empty bands) and 3.9 min (46 empty bands) on 4 vCPUs (AMD EPYC).", "Together these used 21 vCPU-minutes."]}}